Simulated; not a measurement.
{"formula": "Pb2P2S6", "space_group": "P2_1/c", "property": "relaxed structure and formation energy", "method": {"name": "r²SCAN", "program": "dft", "known_error": "On compounds other than oxides and halides in our tests, it missed measured formation enthalpies by 0.06 eV per atom and volumes by 1.6% on average. Its competing phases and elements may have used any of our builds. Put on one zero, their energies agreed within 0.13 meV per atom in nine of ten, but about one magnetic run in fifty ended in another state."}, "notes": ["A learned potential took the relaxation's first steps, and DFT finished it. No distortion of lower symmetry was looked for, except any that an order of spins or orbitals brings, so the crystal may be unstable against one.", "The values with spin–orbit coupling rest on a further run, with no atom moved. All the others leave it out. In our tests on four compounds of Pb, formation energies lay 0.12 eV per atom below measured enthalpies on average without the coupling, and 0.03 below with it.", "The hull is built from a list of measured and predicted phases of these elements, in the same method. Most of those were relaxed by a learned potential and then loosely by DFT, which in a few left the potential's cell as it was.", "Without spin–orbit coupling, which lowers free atoms of Tl, Pb, Bi and Po, the cohesive energy is too high.", "A label such as S1 counts that element's sites, in the structure's order.", "The formation energy is relative to fcc Pb, black P (measured enthalpies usually start from red P or else from white P, which lies higher) and orthorhombic S₈.", "Our list of phases has no other structure of this formula, so none was compared.", "The relaxed crystal is itself among the listed phases, one from the Materials Project.", "The gap in r²SCAN is typically 20 to 30% too narrow, by our tests.", "With spin–orbit coupling a gap in r²SCAN is usually too narrow, so it needn't be nearer the real one than the gap without."], "values": {"formation_energy_eV_per_atom": -0.546, "energy_above_hull_meV_per_atom": 0, "cohesive_energy_eV_per_atom": 3.56, "band_gap_eV": 2.57, "gap_is_direct": false, "least_direct_gap_eV": 2.7, "density_g_per_cm3": 4.65, "volume_Å3_per_atom": 23.87, "magnetic_order": "none", "formation_energy_with_spin_orbit_eV_per_atom": -0.49, "band_gap_with_spin_orbit_eV": 2.24, "least_direct_gap_with_spin_orbit_eV": 2.37, "dimensions_of_bonding": 3, "is_polar": false, "nearest_neighbours_Å": {"P–S": 2.02, "Pb–S": 3.01}, "neighbours": {"Pb": "8 S at 3.01 to 3.22 Å", "P": "3 S (1 at 2.02 and 2 at 2.03 Å) and 1 P at 2.23 Å", "S1": "1 P at 2.03 Å and 3 Pb (1 at 3.05, 1 at 3.13 and 1 at 3.20 Å)", "S2": "1 P at 2.03 Å and 3 Pb (1 at 3.14, 1 at 3.16 and 1 at 3.22 Å)", "S3": "1 P at 2.02 Å and 2 Pb at 3.01 and 3.04 Å"}, "lowest_mixture_of_other_formulas": [{"formula": "Pb3P2S8", "space_group": "P2_13", "share_of_atoms": 0.867, "formation_energy_eV_per_atom": -0.543, "structure_is_from": "the Materials Project"}, {"formula": "PS", "space_group": "P2_1/c", "share_of_atoms": 0.133, "formation_energy_eV_per_atom": -0.194, "structure_is_by_analogy": true}], "energy_above_that_mixture_meV_per_atom": -50}, "measured": ["Measured: band gap 2.57 eV.", "Measured: band gap 2.6 eV.", "Measured: band gap 2.46 eV (monoclinic).", "Measured: density 4.79 g/cm³ (monoclinic, single crystal, X-ray).", "Measured: density 4.814 g/cm³ (monoclinic, X-ray density)."], "structure": {"cell": {"a": 6.721, "b": 7.549, "c": 11.405, "beta": 124.42}, "sites": [["Pb", "4e", 0.2159, 0.1212, 0.2509], ["P", "4e", 0.1287, 0.6084, 0.0657], ["S", "4e", 0.0888, 0.1997, 0.9402], ["S", "4e", 0.278, 0.6905, 0.9625], ["S", "4e", 0.3665, 0.5034, 0.2598]], "relaxed_in": "r²SCAN", "before_relaxation": {"source": "a calculated one from the Materials Project", "space_group": "P2_1/c", "cell": {"a": 6.72, "b": 7.542, "c": 11.402, "beta": 124.42}, "sites": [["Pb", "4e", 0.2165, 0.1208, 0.2511], ["P", "4e", 0.1279, 0.6085, 0.0655], ["S", "4e", 0.0895, 0.2001, 0.9407], ["S", "4e", 0.2768, 0.6902, 0.9624], ["S", "4e", 0.3652, 0.5041, 0.2593]]}}, "notes_on_the_results": {"notes": ["Through its 8 S, Pb shares edges with 4 Pb and 2 P, and corners with 6 Pb and 4 P. Through its 3 S, P shares edges with 2 Pb, and corners with 4 Pb.", "The PS in the mixture lies 30 meV per atom below a measured form, which is in space group C2/c (COD 2106562).", "No moments survive from a start with parallel spins.", "The band gap is indirect, from a point near k = (0.22, 0.47, −0.39) to a point near k = (0.5, 0.3, 0). The least direct gap lies at a point near k = (0.45, 0, −0.66). Here k is in the reciprocal axes of the conventional cell."]}, "run_times": {"relaxation_and_ground_state": ["The learned potential PET-MAD, first guess at the structure, which DFT may not use (20 atoms): 21 s on 4 vCPUs (AMD EPYC).", "r²SCAN single point, 2 runs (20 atoms): 8 s (12 k-points) and 34 s (24 k-points, spin-polarised) on 4 vCPUs (Intel Xeon).", "r²SCAN relaxation, 2 runs (20 atoms): 20 s (24 k-points, 8 steps) and 20 s (90 k-points, 2 steps) on 16 vCPUs (Intel Xeon).", "r²SCAN single point with band energies, 4 runs (20 atoms, 24 k-points): from 7 s (bands at 17 k-points) to 62 s (bands at 68 k-points) on 16 vCPUs (Intel Xeon), summing to 2.0 min.", "r²SCAN+SOC single point with band energies, 2 runs (20 atoms, 12 k-points): 20 s (with a search for the band edges over many further k-points) and 41 s (bands at 17 k-points) on 16 vCPUs (Intel Xeon).", "Together these used 63 vCPU-minutes."]}}